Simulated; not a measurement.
{"formula": "CaY3Co8P8", "space_group": "P4/mmm", "property": "electric field gradients and quadrupole couplings", "method": {"name": "r²SCAN", "program": "dft", "known_error": "In our tests on 74 crystals, none a known magnet or with a U, 83 quadrupole couplings lay typically 10% from the measured ones, but small ones can be far off, and in four salts with nearly degenerate d orbitals Fe's Mössbauer splittings were mostly 1.6 to 3 times too large."}, "notes": ["The gradients are for atoms at rest. Vzz is the tensor's principal value of largest size. A coupling is the size of eQVzz/h, for the isotope's tabulated quadrupole moment Q (Stone, IAEA, INDC(NDS)-0833, 2021). A site's number counts its element's sites in the structure's order.", "The gradients are those of the magnetic state, whose order, uneven filling of the orbitals or slight distortion can give a site a gradient or an asymmetry that the structure's symmetry forbids. Where it makes a site's atoms differ, the largest is given. An NQR line leaves out the hyperfine field of that order, which would split it.", "The remaining notes are on the crystal's structure and ground state.", "r²SCAN can give a metal moments that are too large, or that the real one lacks, and can choose the wrong order."], "caution": "The crystal's structure or ground state is in some doubt; see the notes after the results.", "values": {"sites": {"Ca": {"Vzz_1e21_V_per_m2": -0.88, "asymmetry": 0.0, "isotope": "43Ca", "quadrupole_coupling_size_MHz": 0.871, "highest_NQR_line_MHz": 0.187}, "Y1": {"Vzz_1e21_V_per_m2": -2.11, "asymmetry": 0.0}, "Y2": {"Vzz_1e21_V_per_m2": -2.29, "asymmetry": 0.0}, "Co1": {"Vzz_1e21_V_per_m2": -2.53, "asymmetry": 0.34, "Vzz_axis": "along c", "isotope": "59Co", "quadrupole_coupling_size_MHz": 25.7, "highest_NQR_line_MHz": 5.43}, "Co2": {"Vzz_1e21_V_per_m2": -2.38, "asymmetry": 0.22, "Vzz_axis": "along c", "isotope": "59Co", "quadrupole_coupling_size_MHz": 24.1, "highest_NQR_line_MHz": 5.14}, "P1": {"Vzz_1e21_V_per_m2": 5.63, "asymmetry": 0.0}, "P2": {"Vzz_1e21_V_per_m2": 5.52, "asymmetry": 0.0}, "P3": {"Vzz_1e21_V_per_m2": 6.1, "asymmetry": 0.0}, "P4": {"Vzz_1e21_V_per_m2": 5.87, "asymmetry": 0.0}}}, "structure": {"cell": {"a": 3.838, "c": 18.724}, "sites": [["Ca", "1a", 0, 0, 0], ["Y", "1b", 0, 0, 0.5], ["Y", "2h", 0.5, 0.5, 0.2513], ["Co", "4i", 0, 0.5, 0.1266], ["Co", "4i", 0, 0.5, 0.3754], ["P", "2g", 0, 0, 0.1856], ["P", "2g", 0, 0, 0.3153], ["P", "2h", 0.5, 0.5, 0.0659], ["P", "2h", 0.5, 0.5, 0.4357]], "relaxed_in": "r²SCAN", "starting_structure": "a guess, made by putting other elements into another crystal's structure, and relaxing or resizing it with learned potentials"}, "ground_state": {"method": "r²SCAN", "program": "dft", "energy_above_hull_meV_per_atom": 0, "magnetic_order": "antiferromagnetic", "kind_of_order_is_decided_in_this_method": false}, "notes_on_the_results": {"notes": ["By Löwdin's projections, Co1's d orbitals hold 8.02 electrons, and dxy + dx²−y² − (dxz + dyz)/2 − dz² is −0.15, with z along the axis of Vzz; Co2's d orbitals hold 8.02 electrons, and dxy + dx²−y² − (dxz + dyz)/2 − dz² is −0.13, with z along the axis of Vzz. These counts move charge from anions to cations, so they compare only between sites with like neighbours, and to about 0.03 electron. A positive imbalance makes Vzz more positive, but uneven p orbitals, which aren't counted, often outweigh it.", "At Ca, Y1, Y2, P1, P2, P3 and P4, a coarser mesh of k-points may change the gradient by up to a quarter, or by 0.04 × 10²¹ V/m² where it is small.", "The remaining notes are on the crystal's structure and ground state.", "The magnetic order is undecided, since the lowest states are too close to rank with confidence."]}, "run_times": {"this_property": ["r²SCAN single point with electric field gradients, 2 runs (40 atoms, spin-polarised): 56 s (128 k-points) and 82 s (196 k-points) on 16 vCPUs (AMD EPYC).", "r²SCAN single point (40 atoms, 162 k-points, spin-polarised): 94 s on 16 vCPUs (AMD EPYC).", "Together these used 62 vCPU-minutes."]}}